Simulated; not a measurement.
{"material": "amorphous Si₀.₉Al₀.₁O₁.₉₅ on Si", "family": "amorphous insulators on silicon, germanium and other cubic channels", "design": {"channel": "Si", "host": "Si", "guest": "Al", "share": 0.1, "nitrogen": 0}, "what": "one periodic stack of amorphous Si₀.₉Al₀.₁O₁.₉₅ and Si(001), with two interfaces", "formula": "Al4O100Si127", "method": "A stack is periodic, with two abrupt interfaces on Si(001), and has no native oxide, interlayer, hydrogen or fixed charge. The insulator has just enough extra anions to take the electrons of the faces' cut bonds. The insulator was melted and quenched between the faces by the learned potential PET-MAD, with every mass set to 25 u, under restraints that keep the channel whole, its back bonds free of anions, the anions apart and the film unpolarised. Then r²SCAN relaxed it for up to about eight steps at one k-point, with the channel's inner planes held, and lined up the two sides by the potentials at their atoms. The insulator's edges are medians over 6 cells of the glass alone, which PET-MAD quenched and r²SCAN relaxed. They are from PBE0 with 1/ε∞ of exact exchange, in one snapshot of PET-MAD's zero-point and 300 K vibrations. The channel's edges are HSE06's at r²SCAN's lattice, with the valence edge raised as spin–orbit coupling raises r²SCAN's. The code is our DFT code, but for the channel's lattice and spin–orbit shift and the glass's ε∞, which are VASP's.", "check_against_measurements": {"summary": "This method failed its check, against internal photoemission from one group on 12 channels and photoemission from seven groups on silicon. Between channels, a change in the insulator's conduction edge over the channel's valence edge was 0.68 eV off (root mean square), where 0.5 was allowed and predicting no change gives 0.70. A change of insulator was 0.69 eV off for electrons, against 0.64, and 0.87 for holes, against 0.92. Without silica, both were about twice as far off as predicting no change. Against internal photoemission, the conduction edges of insulators other than silica lay 0.5 eV too low on silicon, on average, and 0.5 eV too high on germanium. Barriers for holes were 0.7 eV too high on average, and Al₂O₃'s and HfO₂'s on silicon 0.9 to 2.3 eV too high. Nine of the alloy channels weren't compared, SiGe among them. The channel's gap, which the barrier for electrons subtracts, is unchecked, as are the density, the permittivity and the bonds.", "properties": {}}, "caveats": ["The potential feels no long-range field, and it sets where the ions near the interface end up, and so the interface's dipole. Melting eight pairs again in r²SCAN moved their mean barriers by up to 0.7 eV, and the standard errors leave that out.", "A stack has a gap if r²SCAN gives it over 0.3 eV at its one k-point. The others are averaged in, and the mean is unsound if they are the majority.", "By our own rule, a cell is partly crystallised if its cations' strongest Bragg peak is over half a perfect crystal's. Glassy ones have 0.15 to 0.4 of it, and some lie between.", "The hybrid's gaps of these glasses can miss those of real films by about 2 eV either way. Silica's is 9.9 eV against a measured 8.9 (Afanas'ev and Stesmans, 2000)."], "against_photoemission": "This very pair wasn't compared. In the check's SiO₂ on Si, the insulator's conduction edge over the channel's valence edge is 0.11 eV below the median of 3 series of measurements (whose values span 0.2 eV), and the barrier for holes is 1.13 eV above the median of 5 series of measurements (whose values span 0.5 eV). This design may miss by another amount.", "this_stack": {"electron_barrier_ev": 3.243, "hole_barrier_ev": 4.956, "r2scan_gap_at_one_k_point_ev": 1.137}, "mean_of_all_stacks": {"electron_barrier_ev": 3.134, "hole_barrier_ev": 5.068, "percent_with_a_gap": 90.0}, "partly_crystallised": false, "strongest_bragg_peak_of_the_cations": 0.219, "mean_atom_of_the_channel_faces": {"bonds_to_insulator_anions": 2.0, "bonds_to_insulator_cations": 0.0, "bonds_along_the_face": 0.0, "share_with_under_four_bonds": 0.0}, "largest_force_left_ev_angstrom": 0.059, "quench_ps": 14.1, "structure_from_learned_potential": {"lattice_angstrom": [[10.88, 0.0, 0.0], [0.0, 10.88, 0.0], [0.0, 0.0, 32.541]], "sites_fractional": [["Si", 0.0162, 0.0253, 0.414], ["Si", 0.228, 0.2272, 0.4194], ["Si", 0.0216, 0.5223, 0.4201], ["Si", 0.2154, 0.7386, 0.4183], ["Si", 0.5189, 0.0267, 0.4176], ["Si", 0.7095, 0.2434, 0.4144], ["Si", 0.5186, 0.5447, 0.4212], ["Si", 0.7322, 0.746, 0.4234], ["Si", 0.1303, 0.381, 0.3788], ["Si", 0.3716, 0.1261, 0.3765], ["Si", 0.1175, 0.8775, 0.374], ["Si", 0.3711, 0.6384, 0.3785], ["Si", 0.6084, 0.3891, 0.3758], ["Si", 0.8671, 0.1357, 0.3772], ["Si", 0.6279, 0.8815, 0.378], ["Si", 0.8728, 0.6301, 0.3806], ["Si", 0.0011, 0.2558, 0.3359], ["Si", 0.2509, 0.9985, 0.3341], ["Si", 0.9941, 0.7485, 0.3345], ["Si", 0.2554, 0.503, 0.3358], ["Si", 0.4948, 0.2529, 0.3343], ["Si", 0.7525, 0.0023, 0.3348], ["Si", 0.5007, 0.7559, 0.3356], ["Si", 0.7507, 0.5025, 0.3361], ["Si", 0.125, 0.125, 0.2925], ["Si", 0.375, 0.375, 0.2925], ["Si", 0.125, 0.625, 0.2925], ["Si", 0.375, 0.875, 0.2925], ["Si", 0.625, 0.125, 0.2925], ["Si", 0.875, 0.375, 0.2925], ["Si", 0.625, 0.625, 0.2925], ["Si", 0.875, 0.875, 0.2925], ["Si", 0.0, 0.0, 0.2508], ["Si", 0.25, 0.25, 0.2508], ["Si", 0.0, 0.5, 0.2508], ["Si", 0.25, 0.75, 0.2508], ["Si", 0.5, 0.0, 0.2508], ["Si", 0.75, 0.25, 0.2508], ["Si", 0.5, 0.5, 0.2508], ["Si", 0.75, 0.75, 0.2508], ["Si", 0.125, 0.375, 0.209], ["Si", 0.375, 0.125, 0.209], ["Si", 0.125, 0.875, 0.209], ["Si", 0.375, 0.625, 0.209], ["Si", 0.625, 0.375, 0.209], ["Si", 0.875, 0.125, 0.209], ["Si", 0.625, 0.875, 0.209], ["Si", 0.875, 0.625, 0.209], ["Si", 0.0, 0.25, 0.1672], ["Si", 0.25, 0.0, 0.1672], ["Si", 0.0, 0.75, 0.1672], ["Si", 0.25, 0.5, 0.1672], ["Si", 0.5, 0.25, 0.1672], ["Si", 0.75, 0.0, 0.1672], ["Si", 0.5, 0.75, 0.1672], ["Si", 0.75, 0.5, 0.1672], ["Si", 0.125, 0.125, 0.1254], ["Si", 0.375, 0.375, 0.1254], ["Si", 0.125, 0.625, 0.1254], ["Si", 0.375, 0.875, 0.1254], ["Si", 0.625, 0.125, 0.1254], ["Si", 0.875, 0.375, 0.1254], ["Si", 0.625, 0.625, 0.1254], ["Si", 0.875, 0.875, 0.1254], ["Si", 0.0104, 0.994, 0.0847], ["Si", 0.2568, 0.2461, 0.0812], ["Si", 0.0091, 0.4953, 0.0841], ["Si", 0.2527, 0.7488, 0.0817], ["Si", 0.4998, 0.0041, 0.082], ["Si", 0.7479, 0.2494, 0.0865], ["Si", 0.502, 0.5015, 0.0843], ["Si", 0.7481, 0.7506, 0.0832], ["Si", 0.1383, 0.3775, 0.04], ["Si", 0.3858, 0.1278, 0.035], ["Si", 0.1327, 0.8763, 0.0382], ["Si", 0.3881, 0.6277, 0.0404], ["Si", 0.6332, 0.3788, 0.0446], ["Si", 0.8824, 0.1285, 0.0502], ["Si", 0.6284, 0.8845, 0.0405], ["Si", 0.8848, 0.6248, 0.0457], ["Si", 0.9865, 0.262, 0.0074], ["Si", 0.2832, 0.9747, 0.9948], ["Si", 0.9734, 0.7708, 0.0031], ["Si", 0.2832, 0.4869, 0.9988], ["Si", 0.4977, 0.288, 0.9979], ["Si", 0.7833, 0.9958, 0.0056], ["Si", 0.4974, 0.7714, 0.9983], ["Si", 0.7906, 0.4738, 0.0077], ["O", 0.1182, 0.4247, 0.8111], ["Si", 0.4137, 0.4974, 0.5112], ["Si", 0.639, 0.378, 0.8472], ["Si", 0.9193, 0.9594, 0.5759], ["O", 0.4162, 0.1612, 0.921], ["O", 0.9951, 0.5408, 0.5417], ["O", 0.594, 0.7066, 0.871], ["Si", 0.8564, 0.5278, 0.5558], ["Si", 0.8481, 0.3864, 0.4842], ["O", 0.0437, 0.0817, 0.8179], ["O", 0.0667, 0.0391, 0.6789], ["O", 0.7972, 0.0555, 0.8196], ["O", 0.7799, 0.0459, 0.496], ["O", 0.4328, 0.6259, 0.5357], ["Si", 0.6537, 0.4378, 0.93], ["Si", 0.6625, 0.4584, 0.6938], ["Si", 0.5292, 0.2722, 0.5512], ["O", 0.0183, 0.1811, 0.9666], ["O", 0.8012, 0.0617, 0.9597], ["Al", 0.2887, 0.6922, 0.6432], ["O", 0.929, 0.8586, 0.8099], ["O", 0.2605, 0.0368, 0.4959], ["Si", 0.1462, 0.5568, 0.8322], ["O", 0.7234, 0.4898, 0.649], ["O", 0.1158, 0.13, 0.4275], ["O", 0.2362, 0.5519, 0.9573], ["O", 0.9638, 0.4447, 0.459], ["O", 0.6324, 0.5807, 0.718], ["Si", 0.9176, 0.4352, 0.7076], ["Si", 0.311, 0.0643, 0.9042], ["O", 0.0306, 0.6473, 0.8283], ["Si", 0.6535, 0.651, 0.8288], ["O", 0.1429, 0.6718, 0.66], ["Si", 0.4051, 0.0174, 0.663], ["O", 0.3729, 0.6722, 0.9011], ["Si", 0.5691, 0.2575, 0.6453], ["Si", 0.54, 0.2186, 0.9035], ["O", 0.9298, 0.8917, 0.531], ["O", 0.4835, 0.9028, 0.645], ["O", 0.2681, 0.8203, 0.4562], ["O", 0.6907, 0.2661, 0.8198], ["O", 0.9334, 0.0187, 0.7492], ["O", 0.5545, 0.3592, 0.6827], ["O", 0.6622, 0.7431, 0.6412], ["Si", 0.1345, 0.3879, 0.7625], ["O", 0.2578, 0.6229, 0.8082], ["O", 0.1703, 0.7579, 0.9175], ["Si", 0.7912, 0.742, 0.6163], ["O", 0.8857, 0.2658, 0.5116], ["O", 0.3848, 0.9778, 0.8719], ["O", 0.256, 0.7451, 0.7355], ["O", 0.8684, 0.0989, 0.5685], ["O", 0.5133, 0.3224, 0.869], ["Si", 0.1536, 0.2857, 0.5829], ["Al", 0.3108, 0.8912, 0.7463], ["O", 0.6615, 0.2098, 0.5416], ["O", 0.9077, 0.711, 0.6449], ["Si", 0.2868, 0.6189, 0.7591], ["O", 0.3864, 0.3812, 0.9864], ["O", 0.6138, 0.1374, 0.431], ["Al", 0.1526, 0.5312, 0.5414], ["O", 0.7262, 0.4, 0.8887], ["O", 0.1972, 0.6821, 0.5353], ["O", 0.784, 0.4886, 0.5134], ["Si", 0.0351, 0.8234, 0.917], ["O", 0.2136, 0.4986, 0.7411], ["O", 0.4949, 0.1366, 0.6596], ["O", 0.7936, 0.6465, 0.5776], ["O", 0.3785, 0.8543, 0.5269], ["O", 0.6287, 0.6411, 0.4348], ["O", 0.7763, 0.404, 0.7211], ["Si", 0.2898, 0.1776, 0.5079], ["O", 0.7831, 0.8135, 0.4658], ["O", 0.3899, 0.8873, 0.7927], ["O", 0.7987, 0.662, 0.8319], ["O", 0.537, 0.5203, 0.9202], ["O", 0.4187, 0.1871, 0.5323], ["O", 0.1891, 0.2531, 0.7578], ["Si", 0.0096, 0.694, 0.6801], ["O", 0.0101, 0.9473, 0.9468], ["O", 0.4325, 0.599, 0.7554], ["O", 0.7195, 0.2528, 0.6372], ["O", 0.3851, 0.8667, 0.9911], ["Si", 0.8634, 0.9236, 0.4874], ["O", 0.0123, 0.8189, 0.7088], ["O", 0.3194, 0.7544, 0.5972], ["Si", 0.0718, 0.0621, 0.8691], ["O", 0.6177, 0.5053, 0.8245], ["O", 0.1814, 0.2159, 0.5414], ["O", 0.2848, 0.2549, 0.4653], ["Si", 0.33, 0.7293, 0.5491], ["O", 0.1604, 0.4271, 0.5872], ["Si", 0.0419, 0.959, 0.7201], ["Si", 0.8074, 0.3754, 0.6322], ["Si", 0.9412, 0.0769, 0.9413], ["Si", 0.6727, 0.1228, 0.8344], ["O", 0.51, 0.2904, 0.6004], ["Si", 0.412, 0.0024, 0.8221], ["Si", 0.5151, 0.6653, 0.9106], ["O", 0.9589, 0.5792, 0.7071], ["O", 0.5883, 0.2986, 0.9472], ["Si", 0.1294, 0.0541, 0.6338], ["O", 0.2736, 0.4525, 0.5162], ["O", 0.0002, 0.3734, 0.7421], ["O", 0.3157, 0.107, 0.8096], ["O", 0.7489, 0.3314, 0.4526], ["O", 0.8454, 0.4063, 0.5859], ["O", 0.5536, 0.0535, 0.8174], ["O", 0.7323, 0.5103, 0.9631], ["Si", 0.3428, 0.9175, 0.4843], ["O", 0.5154, 0.4039, 0.5302], ["O", 0.1801, 0.5376, 0.8802], ["Si", 0.9186, 0.0005, 0.7984], ["O", 0.9905, 0.7248, 0.9574], ["O", 0.9717, 0.9567, 0.4556], ["O", 0.5484, 0.7969, 0.7148], ["O", 0.6474, 0.1309, 0.8852], ["O", 0.1203, 0.63, 0.4351], ["O", 0.1948, 0.1355, 0.883], ["O", 0.5518, 0.7372, 0.9528], ["O", 0.1618, 0.9777, 0.7517], ["Si", 0.2369, 0.629, 0.9143], ["Si", 0.9219, 0.7389, 0.8401], ["O", 0.818, 0.8824, 0.6011], ["O", 0.3653, 0.9895, 0.709], ["O", 0.0892, 0.9199, 0.8763], ["O", 0.9208, 0.7748, 0.8879], ["O", 0.4313, 0.6675, 0.6633], ["O", 0.9292, 0.3723, 0.6617], ["O", 0.2764, 0.0309, 0.6354], ["O", 0.4633, 0.9646, 0.4593], ["O", 0.8866, 0.3667, 0.994], ["Al", 0.1837, 0.1167, 0.7822], ["Si", 0.5345, 0.7754, 0.6645], ["O", 0.0505, 0.9737, 0.6007], ["Si", 0.5531, 0.6766, 0.7444], ["O", 0.6132, 0.72, 0.7876], ["O", 0.1166, 0.2013, 0.6202], ["O", 0.8604, 0.8689, 0.0062], ["Si", 0.7957, 0.1576, 0.5294], ["O", 0.2592, 0.0098, 0.947], ["O", 0.4493, 0.5038, 0.4626], ["O", 0.9507, 0.1159, 0.893]]}, "structure_after_r2scan": {"lattice_angstrom": [[10.88, 0.0, 0.0], [0.0, 10.88, 0.0], [0.0, 0.0, 32.541]], "sites_fractional": [["Si", 0.0142, 0.0208, 0.4127], ["Si", 0.2259, 0.2215, 0.418], ["Si", 0.0223, 0.5171, 0.4189], ["Si", 0.2161, 0.7331, 0.4167], ["Si", 0.5195, 0.0217, 0.417], ["Si", 0.7095, 0.2385, 0.4125], ["Si", 0.5174, 0.5371, 0.419], ["Si", 0.73, 0.7384, 0.4216], ["Si", 0.1306, 0.3772, 0.3779], ["Si", 0.3713, 0.1215, 0.3763], ["Si", 0.1174, 0.8742, 0.3735], ["Si", 0.371, 0.6342, 0.3774], ["Si", 0.6086, 0.3849, 0.3745], ["Si", 0.8665, 0.1321, 0.3764], ["Si", 0.6276, 0.8776, 0.3774], ["Si", 0.8724, 0.6252, 0.3802], ["Si", 0.0003, 0.2535, 0.3353], ["Si", 0.2496, 0.9966, 0.3336], ["Si", 0.993, 0.7461, 0.3342], ["Si", 0.2541, 0.501, 0.335], ["Si", 0.4933, 0.2498, 0.3338], ["Si", 0.7512, 0.0001, 0.3342], ["Si", 0.4997, 0.754, 0.3349], ["Si", 0.7499, 0.5005, 0.3353], ["Si", 0.125, 0.125, 0.2925], ["Si", 0.375, 0.375, 0.2925], ["Si", 0.125, 0.625, 0.2925], ["Si", 0.375, 0.875, 0.2925], ["Si", 0.625, 0.125, 0.2925], ["Si", 0.875, 0.375, 0.2925], ["Si", 0.625, 0.625, 0.2925], ["Si", 0.875, 0.875, 0.2925], ["Si", 0.0, 0.0, 0.2508], ["Si", 0.25, 0.25, 0.2508], ["Si", 0.0, 0.5, 0.2508], ["Si", 0.25, 0.75, 0.2508], ["Si", 0.5, 0.0, 0.2508], ["Si", 0.75, 0.25, 0.2508], ["Si", 0.5, 0.5, 0.2508], ["Si", 0.75, 0.75, 0.2508], ["Si", 0.125, 0.375, 0.209], ["Si", 0.375, 0.125, 0.209], ["Si", 0.125, 0.875, 0.209], ["Si", 0.375, 0.625, 0.209], ["Si", 0.625, 0.375, 0.209], ["Si", 0.875, 0.125, 0.209], ["Si", 0.625, 0.875, 0.209], ["Si", 0.875, 0.625, 0.209], ["Si", 0.0, 0.25, 0.1672], ["Si", 0.25, 0.0, 0.1672], ["Si", 0.0, 0.75, 0.1672], ["Si", 0.25, 0.5, 0.1672], ["Si", 0.5, 0.25, 0.1672], ["Si", 0.75, 0.0, 0.1672], ["Si", 0.5, 0.75, 0.1672], ["Si", 0.75, 0.5, 0.1672], ["Si", 0.125, 0.125, 0.1254], ["Si", 0.375, 0.375, 0.1254], ["Si", 0.125, 0.625, 0.1254], ["Si", 0.375, 0.875, 0.1254], ["Si", 0.625, 0.125, 0.1254], ["Si", 0.875, 0.375, 0.1254], ["Si", 0.625, 0.625, 0.1254], ["Si", 0.875, 0.875, 0.1254], ["Si", 0.0097, 0.9937, 0.0846], ["Si", 0.2552, 0.2468, 0.0812], ["Si", 0.0071, 0.4947, 0.0836], ["Si", 0.2522, 0.7481, 0.0817], ["Si", 0.499, 0.0024, 0.082], ["Si", 0.7483, 0.2483, 0.0863], ["Si", 0.5014, 0.5009, 0.0838], ["Si", 0.7476, 0.7499, 0.083], ["Si", 0.1344, 0.3741, 0.0391], ["Si", 0.3794, 0.1223, 0.035], ["Si", 0.1289, 0.8723, 0.038], ["Si", 0.3843, 0.6252, 0.0398], ["Si", 0.6302, 0.3749, 0.0438], ["Si", 0.8801, 0.125, 0.0496], ["Si", 0.6244, 0.8802, 0.0401], ["Si", 0.879, 0.6203, 0.0445], ["Si", 0.9835, 0.2566, 0.0061], ["Si", 0.278, 0.968, 0.9946], ["Si", 0.97, 0.7666, 0.0028], ["Si", 0.278, 0.4846, 0.9983], ["Si", 0.488, 0.2848, 0.999], ["Si", 0.7797, 0.9916, 0.0055], ["Si", 0.4925, 0.768, 0.9975], ["Si", 0.786, 0.4675, 0.0058], ["O", 0.104, 0.4193, 0.8095], ["Si", 0.4136, 0.4864, 0.5086], ["Si", 0.621, 0.3636, 0.8462], ["Si", 0.9149, 0.9474, 0.574], ["O", 0.4029, 0.1475, 0.9198], ["O", 0.9961, 0.5244, 0.5434], ["O", 0.5876, 0.6941, 0.8703], ["Si", 0.855, 0.5138, 0.5549], ["Si", 0.8508, 0.3777, 0.4824], ["O", 0.0297, 0.0681, 0.8162], ["O", 0.0568, 0.022, 0.6777], ["O", 0.7832, 0.0472, 0.8175], ["O", 0.7779, 0.0366, 0.4942], ["O", 0.4337, 0.6187, 0.5305], ["Si", 0.6442, 0.4249, 0.9289], ["Si", 0.6586, 0.4403, 0.6929], ["Si", 0.5273, 0.2614, 0.5493], ["O", 0.012, 0.1745, 0.9651], ["O", 0.7933, 0.0582, 0.9595], ["Al", 0.2879, 0.6773, 0.6417], ["O", 0.907, 0.8451, 0.8093], ["O", 0.2598, 0.028, 0.4928], ["Si", 0.139, 0.5493, 0.8311], ["O", 0.7181, 0.4732, 0.6479], ["O", 0.1125, 0.1262, 0.4266], ["O", 0.2275, 0.5479, 0.9567], ["O", 0.9675, 0.4377, 0.4581], ["O", 0.6291, 0.5601, 0.7184], ["Si", 0.915, 0.417, 0.7046], ["Si", 0.2972, 0.0507, 0.9039], ["O", 0.0272, 0.6445, 0.8264], ["Si", 0.6458, 0.6351, 0.8286], ["O", 0.1405, 0.662, 0.6577], ["Si", 0.399, 0.9999, 0.6631], ["O", 0.3669, 0.6661, 0.9016], ["Si", 0.5621, 0.2411, 0.6437], ["Si", 0.5259, 0.2071, 0.9032], ["O", 0.9274, 0.8812, 0.5291], ["O", 0.4796, 0.8873, 0.6449], ["O", 0.2729, 0.8096, 0.4551], ["O", 0.6666, 0.2513, 0.8176], ["O", 0.9217, 0.0014, 0.7479], ["O", 0.5491, 0.343, 0.6811], ["O", 0.6589, 0.7286, 0.639], ["Si", 0.1283, 0.3751, 0.7621], ["O", 0.2534, 0.6087, 0.8066], ["O", 0.1601, 0.7502, 0.9137], ["Si", 0.7883, 0.7294, 0.6145], ["O", 0.8853, 0.255, 0.5094], ["O", 0.3692, 0.9597, 0.8724], ["O", 0.2483, 0.7298, 0.7341], ["O", 0.8654, 0.0875, 0.5668], ["O", 0.496, 0.3103, 0.8687], ["Si", 0.1551, 0.2707, 0.5824], ["Al", 0.3, 0.8759, 0.7465], ["O", 0.6603, 0.2007, 0.5398], ["O", 0.905, 0.7001, 0.643], ["Si", 0.282, 0.6043, 0.7577], ["O", 0.3816, 0.3798, 0.9846], ["O", 0.6138, 0.1336, 0.43], ["Al", 0.1539, 0.5182, 0.5418], ["O", 0.7116, 0.3842, 0.8868], ["O", 0.1963, 0.6696, 0.5343], ["O", 0.7866, 0.4795, 0.5116], ["Si", 0.0234, 0.8134, 0.9156], ["O", 0.2106, 0.4824, 0.7401], ["O", 0.4854, 0.1214, 0.6582], ["O", 0.7913, 0.6326, 0.5764], ["O", 0.3748, 0.8469, 0.5264], ["O", 0.6258, 0.6345, 0.4334], ["O", 0.7745, 0.3845, 0.7186], ["Si", 0.2884, 0.1678, 0.506], ["O", 0.7817, 0.8045, 0.4641], ["O", 0.3776, 0.8656, 0.793], ["O", 0.7922, 0.6397, 0.8312], ["O", 0.529, 0.5098, 0.9195], ["O", 0.4186, 0.1762, 0.5297], ["O", 0.1836, 0.2401, 0.7604], ["Si", 0.0064, 0.6796, 0.6781], ["O", 0.9989, 0.9403, 0.944], ["O", 0.4274, 0.5867, 0.753], ["O", 0.7124, 0.2357, 0.6355], ["O", 0.3825, 0.8636, 0.9868], ["Si", 0.8616, 0.9145, 0.4855], ["O", 0.0059, 0.8019, 0.708], ["O", 0.3257, 0.7323, 0.5954], ["Si", 0.0571, 0.0511, 0.8678], ["O", 0.6028, 0.4916, 0.8235], ["O", 0.1819, 0.2029, 0.5405], ["O", 0.282, 0.2484, 0.4641], ["Si", 0.3304, 0.7174, 0.5466], ["O", 0.1654, 0.4117, 0.5871], ["Si", 0.0318, 0.9428, 0.7193], ["Si", 0.8001, 0.3585, 0.6302], ["Si", 0.9323, 0.0715, 0.9402], ["Si", 0.6563, 0.1085, 0.8335], ["O", 0.5045, 0.2755, 0.5987], ["Si", 0.399, 0.9805, 0.8228], ["Si", 0.5093, 0.6554, 0.9107], ["O", 0.9568, 0.5609, 0.7033], ["O", 0.5771, 0.2872, 0.9464], ["Si", 0.1233, 0.0371, 0.6332], ["O", 0.2738, 0.4422, 0.5153], ["O", 0.9994, 0.3556, 0.7385], ["O", 0.3042, 0.0844, 0.8087], ["O", 0.7513, 0.3271, 0.4502], ["O", 0.8359, 0.3907, 0.5838], ["O", 0.5407, 0.0307, 0.8176], ["O", 0.7278, 0.4974, 0.9605], ["Si", 0.3444, 0.909, 0.4831], ["O", 0.5146, 0.3943, 0.529], ["O", 0.1753, 0.5295, 0.8788], ["Si", 0.9033, 0.9869, 0.7973], ["O", 0.9865, 0.7185, 0.957], ["O", 0.9697, 0.9493, 0.4538], ["O", 0.5537, 0.7794, 0.7133], ["O", 0.6329, 0.1197, 0.8842], ["O", 0.1202, 0.6256, 0.4336], ["O", 0.1825, 0.1208, 0.8813], ["O", 0.5491, 0.7273, 0.9526], ["O", 0.1518, 0.9635, 0.7505], ["Si", 0.2296, 0.6225, 0.9132], ["Si", 0.9107, 0.7248, 0.8396], ["O", 0.8128, 0.8697, 0.5987], ["O", 0.3612, 0.9709, 0.7092], ["O", 0.0697, 0.9081, 0.8734], ["O", 0.9089, 0.7583, 0.8875], ["O", 0.4292, 0.6526, 0.6629], ["O", 0.924, 0.354, 0.6586], ["O", 0.2691, 0.008, 0.6359], ["O", 0.4663, 0.9568, 0.4588], ["O", 0.8845, 0.3619, 0.9927], ["Al", 0.1719, 0.1005, 0.7823], ["Si", 0.5332, 0.7599, 0.6636], ["O", 0.0455, 0.9593, 0.5993], ["Si", 0.5513, 0.6604, 0.7435], ["O", 0.6081, 0.7047, 0.787], ["O", 0.1174, 0.1838, 0.6191], ["O", 0.8569, 0.8649, 0.0041], ["Si", 0.7943, 0.1479, 0.5276], ["O", 0.2429, 0.0023, 0.9472], ["O", 0.4479, 0.4889, 0.4598], ["O", 0.9384, 0.1096, 0.8915]]}, "definitions": "The barrier for holes is the channel's valence edge less the insulator's, and that for electrons is the insulator's conduction edge less the channel's. By our own rule, the glass's valence edge passes over one filled level for every 20 anions, which in oxides usually puts it 0.2 to 0.7 eV under the highest, and with nitrogen can put it further. Its conduction edge passes over up to as many empty levels that are spread over fewer than ten atoms.", "run_times": ["r²SCAN and HSE06 on the channel's crystal in our DFT code (8 atoms): 26 s on 16 vCPUs (Intel Xeon).", "melt, quench and vibrations of the glass with PET-MAD, 6 runs (118 atoms): 2,426 to 2,746 s each on 4 vCPUs (AMD EPYC).", "r²SCAN relaxation of the glass in our DFT code, 6 runs (118 atoms): 82 to 181 s each on 16 vCPUs (AMD EPYC, Intel Xeon).", "levels of the glass in our DFT code, once with HSE06 and twice with dielectric-dependent PBE0, 6 runs (118 atoms): 219 to 574 s each on 16 vCPUs (AMD EPYC, Intel Xeon).", "melt and quench of the insulator on the channel with PET-MAD, 10 runs (231 atoms): 1,100 to 1,548 s each on 16 vCPUs (AMD EPYC).", "r²SCAN relaxation of the stack in our DFT code, 10 runs (231 atoms): 100 to 411 s each on 16 vCPUs (AMD EPYC, Intel Xeon)."]}